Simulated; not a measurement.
{"formula": "C9H13N3OSSn", "space_group": "P2_1", "property": "band gap", "method": {"name": "HSE06, without phonons or spin–orbit coupling, but for the values that name the coupling", "program": "dft", "known_error": "In our tests on 150 semiconductors to which it gave 1 to 4 eV, HSE06 missed the measured gap by 0.3 eV on average, and was up to about 1 eV too narrow in ionic ones."}, "notes": ["The change that spin–orbit coupling makes to the gap is from HSE06 made self-consistent with it.", "Coordinates of k are in the reciprocal axes of the conventional cell."], "caution": "The crystal's structure or ground state is in some doubt; see the notes after the results.", "values": {"band_gap_eV": 3.03, "gap_type": "indirect", "valence_top_at": "zone-boundary point k = (0.5, 0, 0)", "conduction_bottom_at": "Γ", "least_direct_gap_eV": 3.06, "least_direct_gap_at": "Γ", "band_gap_with_spin_orbit_eV": 3.03, "least_direct_gap_with_spin_orbit_eV": 3.06}, "structure": {"cell": {"a": 8.119, "b": 7.127, "c": 10.765, "beta": 98.58}, "sites": [["N", "2a", 0.0177, 0.0359, 0.4395], ["N", "2a", 0.0622, 0.5, 0.8846], ["N", "2a", 0.3567, 0.0307, 0.2787], ["H", "2a", 0.0178, 0.4601, 0.1869], ["H", "2a", 0.161, 0.6284, 0.3547], ["H", "2a", 0.1795, 0.2548, 0.7089], ["H", "2a", 0.1839, 0.8704, 0.6525], ["H", "2a", 0.3128, 0.1631, 0.6059], ["H", "2a", 0.381, 0.6274, 0.3576], ["H", "2a", 0.3377, 0.4145, 0.1432], ["H", "2a", 0.4015, 0.863, 0.7078], ["H", "2a", 0.2695, 0.4118, 0.3508], ["H", "2a", 0.3647, 0.3904, -0.0165], ["H", "2a", 0.361, 0.6155, 0.051], ["H", "2a", 0.3991, 0.264, 0.7531], ["H", "2a", 0.2599, 0.7375, 0.7898], ["Sn", "2a", 0.3091, 0.5395, 0.5882], ["C", "2a", 0.0025, 0.4756, 0.0861], ["C", "2a", 0.1009, 0.0065, 0.1343], ["C", "2a", 0.0992, 0.0316, 0.3601], ["C", "2a", 0.1229, 0.4826, 0.0096], ["C", "2a", 0.1942, 0.0246, 0.2591], ["C", "2a", 0.2764, 0.5542, 0.3882], ["C", "2a", 0.2979, 0.2717, 0.6743], ["C", "2a", 0.3068, 0.4747, 0.0497], ["C", "2a", 0.2856, 0.7837, 0.6982], ["O", "2a", 0.4236, 1.0441, 0.3981], ["S", "2a", 0.1925, -0.0087, 0.9997]], "relaxed_in": "r²SCAN+rVV10", "starting_structure": "a measured one from the Crystallography Open Database"}, "ground_state": {"method": "r²SCAN+rVV10", "program": "dft", "energy_above_hull_meV_per_atom": 319, "band_gap_eV": 2.25, "band_gap_with_spin_orbit_eV": 2.25, "magnetic_order": "none"}, "notes_on_the_results": {"notes": ["The remaining notes are on the crystal's structure and ground state.", "The crystal's relaxation moved far from the starting structure.", "Its volume ends 7% smaller than in the measured structure from which it began. The calculation leaves out thermal and zero-point expansion."]}, "run_times": {"this_property": ["HSE06 single point with band energies (56 atoms, 18 k-points, bands at 7 k-points): 70 s on 32 vCPUs (Intel Xeon).", "HSE06 single point (56 atoms, 8 k-points): 35 s on 16 vCPUs (Intel Xeon).", "HSE06+SOC single point (56 atoms, 8 k-points): 5.1 min on 16 vCPUs (Intel Xeon).", "Together these used 2.1 vCPU-hours."]}}